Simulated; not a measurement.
{"material": "amorphous SiO₂/largely crystalline HfO₂ with an oxide layer of 75% Ti and 25% Li", "family": "dipole layers between amorphous silica and largely crystalline hafnia", "design": {"dopant": "Li", "codopant": "Ti", "share": 75}, "added_cations_1e14_per_cm2": {"Li": 1.81, "Ti": 5.44}, "method": "Learned potentials made this structure. NEP89 quenched the two films, and PET-MAD relaxed them, and then, with every mass set to 25 u, melted the middle of the stack at 5000 K, held it at 3200 K for 4.5 ps, cooled it to 1400 K in 9 ps and then to 100 K, and relaxed it. r²SCAN at 500 eV (PAW, Γ point, dipole correction) then relaxed it for up to 12 steps, towards 0.12 eV/Å. Atoms tagged 0 stayed where the potentials put them, and those tagged 2 moved as one body. The undoped stacks' and crystalline oxides' values were calculated beforehand in the DFT code, with the same PAW files. A threshold shift is the vacuum step of a blank, which is the same stack with a layer of HfO₂, less this stack's.", "check_against_measurements": "This method missed its check: for six elements, differences between mean shifts were 0.32 V off, where 0.25 was allowed and predicting no change gives 0.44. That supports a large change's direction, and not its size. The other quantities are unchecked. No measured shift was compared for Li. Measured with Ti alone, in other stacks: about +0.25 V for 1 nm of its oxide (Maeng et al., Applied Physics Letters 96, 082905, 2010).", "limits": "There is no silicon channel, gate metal or fixed charge, and the layer was put at the interface by hand. The potentials have no explicit long-range electrostatics. PET-MAD's energies favour large dipoles more than r²SCAN's do, so it probably exaggerates differences between layers. The slab's free faces can set its gap. The melt's height is fixed by an assumed volume for each oxide, which the added thickness mostly repeats.", "note": "This is one small glass. Its step scatters from glass to glass by 0.6 to 1.2 V, depending on the layer, so only the mean of many is a prediction. A state's shares are as the DFT code divides it among the atoms, and another division would give other shares.", "zero_of_the_shifts": "The blank only adds HfO₂ to HfO₂, which should shift nothing, yet its vacuum step lies 0.26 ± 0.05 V from that of the stack with no layer, for an unknown cause. So the zero of these shifts is unsure by about that much, and those from the blank were mostly more negative than the measured ones.", "threshold_shift_of_all_cells_V": {"mean": -0.454, "standard_error": 0.077, "cells": 128, "mean_from_the_stack_with_no_layer": -0.189}, "r2SCAN": {"vacuum_step_hafnia_less_silica_eV": 0.267, "slab_gap_eV": 2.145, "highest_filled_state_shares": {"O": 0.95, "Si": 0.0, "Hf": 0.05, "Ti": 0.0, "Li": 0.0}, "lowest_empty_state_shares": {"O": 0.2, "Si": 0.0, "Hf": 0.03, "Ti": 0.77, "Li": 0.0}, "threshold_shift_V": -1.151, "largest_force_left_eV_per_angstrom": 0.065, "dopants": {"Li": {"effective_coordination_number": 3.42, "oxygen_bond_angstrom": 2.076, "share_of_its_oxygens_on_Si": 0.38, "share_of_its_oxygens_on_Hf": 0.62}, "Ti": {"effective_coordination_number": 3.95, "oxygen_bond_angstrom": 1.829, "share_of_its_oxygens_on_Si": 0.27, "share_of_its_oxygens_on_Hf": 0.64}}, "Si_O_Si_bridges": 43, "oxygens_on_one_Si": 10, "O_O_bonds": 0}, "structure_from_the_learned_potentials": {"cell_angstrom": [10.5, 10.5, 28.0], "elements": "O Si O O O O Si O O O Si O O Si O O Si Si Si O O Si O O O Si Si O Si O O O Si O O Si Si O O Si O Si O Si O O O O Si Si O O Si O O Si O O Si O O O O O O O Si O O O Si O O O Hf O O O O O Hf O O Hf O O Hf O O O Hf O O O Hf O O O Hf O Hf O O O O O O O O O O O Hf O O Hf Hf Hf O O Hf O O Hf Hf Hf Hf Hf Hf Hf O O O Hf Hf Hf O O O O O O Hf O Ti Ti O Ti Ti O O O O O Li O O Ti Li O O O O O Ti", "tags": "010010001011001101110100101100110100100110001000000100100001011101101111112212221112112212212112212111222112122222112122222121222111111121111212111111111111111111111", "positions_angstrom": [[7.891, 5.193, 6.26], [9.215, 1.322, 10.604], [6.822, 0.282, 7.99], [1.609, 0.13, 7.94], [1.878, 2.11, 10.085], [0.536, 1.276, 5.819], [8.693, 3.921, 6.924], [8.406, 7.182, 7.961], [1.684, 7.001, 15.011], [0.491, 7.145, 7.854], [9.047, 4.693, 10.02], [7.926, 1.84, 9.761], [2.058, 3.404, 5.31], [9.74, 7.282, 8.9], [9.521, 6.228, 10.07], [7.139, 8.932, 9.759], [4.563, 2.6, 8.199], [2.331, 9.507, 13.044], [0.718, 6.987, 13.659], [7.599, 4.442, 10.688], [5.439, 8.671, 7.693], [8.439, 8.982, 10.7], [3.94, 5.146, 5.171], [1.858, 6.798, 5.581], [2.734, 4.895, 9.653], [4.308, 0.776, 5.87], [6.073, 4.926, 10.916], [1.029, 8.501, 13.095], [6.03, 9.64, 8.844], [7.02, 7.79, 5.787], [5.34, 8.601, 12.042], [3.448, 4.802, 14.362], [7.302, 1.797, 8.256], [9.731, 8.64, 9.769], [4.41, 7.724, 5.426], [0.564, 7.515, 6.257], [6.554, 7.609, 12.513], [9.622, 7.086, 5.629], [4.414, 2.258, 5.121], [2.86, 3.387, 10.333], [8.842, 10.406, 11.303], [1.221, 1.483, 8.743], [6.127, 2.892, 8.296], [3.434, 6.524, 5.907], [5.327, 3.894, 11.951], [3.928, 3.719, 7.244], [5.436, 10.142, 5.513], [4.317, 1.161, 7.462], [8.194, 6.815, 6.381], [3.628, 3.622, 5.655], [8.135, 2.38, 6.972], [1.569, 0.352, 13.592], [0.884, 2.815, 6.239], [3.536, 6.479, 7.517], [10.254, 1.167, 9.362], [1.424, 10.497, 6.318], [8.848, 4.271, 8.485], [2.868, 0.084, 5.582], [5.616, 8.594, 6.076], [10.326, 4.063, 10.78], [0.703, 9.109, 6.0], [6.163, 6.269, 11.756], [1.173, 5.944, 12.524], [4.786, 9.92, 9.838], [10.112, 3.799, 6.151], [4.19, 2.705, 9.749], [3.823, 6.044, 9.114], [1.507, 2.741, 7.756], [5.261, 5.324, 9.53], [8.027, 8.11, 11.998], [4.224, 8.773, 10.855], [3.794, 7.418, 10.032], [9.99, 9.255, 15.606], [4.233, 5.043, 17.256], [9.883, 0.712, 21.349], [8.135, 10.095, 21.062], [9.283, 5.068, 16.38], [6.383, 9.773, 22.874], [8.134, 7.372, 20.87], [8.13, 2.122, 20.863], [10.478, 3.469, 15.98], [3.564, 9.348, 14.119], [4.868, 9.007, 17.954], [4.632, 8.626, 22.451], [9.81, 5.702, 19.166], [3.964, 7.237, 16.413], [1.131, 8.628, 22.455], [1.131, 4.849, 21.065], [6.323, 6.216, 19.078], [4.632, 10.096, 21.06], [8.132, 3.373, 22.449], [6.515, 9.74, 15.448], [8.133, 4.847, 21.063], [2.791, 0.753, 19.152], [6.043, 1.311, 15.003], [2.883, 2.08, 22.818], [2.887, 7.332, 22.827], [8.107, 4.35, 13.778], [6.382, 5.961, 21.354], [2.309, 9.624, 16.325], [2.58, 0.871, 15.263], [6.924, 1.945, 16.639], [4.63, 4.848, 21.064], [6.379, 7.333, 22.822], [6.381, 2.081, 22.817], [2.945, 6.246, 19.243], [1.973, 3.677, 18.9], [4.628, 7.373, 20.867], [8.157, 7.55, 16.961], [4.63, 2.122, 20.863], [9.878, 2.079, 22.822], [1.132, 10.097, 21.062], [2.882, 0.712, 21.348], [1.129, 7.375, 20.872], [7.203, 1.546, 13.455], [5.897, 3.739, 16.997], [8.134, 8.625, 22.453], [8.21, 1.766, 18.564], [2.881, 9.774, 22.875], [1.128, 2.124, 20.865], [4.631, 3.373, 22.449], [9.884, 9.772, 22.878], [9.879, 7.33, 22.831], [1.196, 5.505, 18.58], [9.882, 5.963, 21.357], [1.127, 1.934, 18.706], [1.13, 3.375, 22.451], [6.384, 0.71, 21.347], [2.881, 5.963, 21.356], [8.095, 5.737, 18.076], [9.95, 0.922, 19.29], [9.704, 6.84, 14.126], [6.454, 0.846, 19.243], [8.056, 5.958, 14.901], [4.617, 7.004, 18.488], [4.66, 0.654, 18.443], [6.381, 4.521, 22.876], [7.42, 3.782, 18.374], [6.761, 5.489, 16.414], [1.538, 2.006, 16.462], [4.406, 0.542, 16.286], [9.881, 4.52, 22.879], [4.62, 9.01, 15.857], [2.88, 4.521, 22.878], [0.999, 8.349, 16.234], [8.665, 2.626, 13.522], [9.589, 2.102, 11.978], [0.888, 4.177, 12.288], [3.07, 5.601, 15.925], [4.023, 1.748, 13.998], [1.513, 4.878, 16.61], [2.911, 9.427, 11.552], [5.605, 3.394, 14.934], [4.618, 2.56, 17.996], [3.889, 3.5, 19.42], [0.389, 3.722, 13.904], [8.338, 10.442, 17.556], [4.403, 3.515, 13.489], [10.249, 10.051, 13.761], [9.94, 2.858, 17.807], [6.683, 7.292, 14.089], [9.367, 2.029, 15.057], [2.669, 3.57, 11.959], [0.976, 7.404, 17.665], [8.244, 9.246, 16.354]]}, "structure_after_r2SCAN": {"cell_angstrom": [10.5, 10.5, 28.0], "elements": "O Si O O O O Si O O O Si O O Si O O Si Si Si O O Si O O O Si Si O Si O O O Si O O Si Si O O Si O Si O Si O O O O Si Si O O Si O O Si O O Si O O O O O O O Si O O O Si O O O Hf O O O O O Hf O O Hf O O Hf O O O Hf O O O Hf O O O Hf O Hf O O O O O O O O O O O Hf O O Hf Hf Hf O O Hf O O Hf Hf Hf Hf Hf Hf Hf O O O Hf Hf Hf O O O O O O Hf O Ti Ti O Ti Ti O O O O O Li O O Ti Li O O O O O Ti", "tags": "010010001011001101110100101100110100100110001000000100100001011101101111112212221112112212212112212111222112122222112122222121222111111121111212111111111111111111111", "positions_angstrom": [[7.891, 5.193, 6.26], [9.197, 1.375, 10.592], [6.822, 0.282, 7.99], [1.609, 0.13, 7.94], [1.894, 2.091, 10.076], [0.536, 1.276, 5.819], [8.693, 3.921, 6.924], [8.406, 7.182, 7.961], [1.446, 7.233, 14.814], [0.491, 7.145, 7.854], [9.018, 4.698, 10.02], [7.888, 1.816, 9.758], [2.058, 3.404, 5.31], [9.74, 7.282, 8.9], [9.478, 6.238, 10.072], [7.158, 8.989, 9.765], [4.563, 2.6, 8.199], [2.046, 9.67, 12.834], [0.5, 7.15, 13.467], [7.559, 4.432, 10.669], [5.439, 8.671, 7.693], [8.459, 9.033, 10.707], [3.94, 5.146, 5.171], [1.858, 6.798, 5.581], [2.707, 4.908, 9.6], [4.308, 0.776, 5.87], [6.057, 5.029, 10.862], [0.741, 8.664, 12.864], [6.03, 9.64, 8.844], [7.02, 7.79, 5.787], [5.178, 8.653, 12.002], [3.207, 5.025, 14.18], [7.302, 1.797, 8.256], [9.729, 8.642, 9.765], [4.41, 7.724, 5.426], [0.564, 7.515, 6.257], [6.459, 7.738, 12.44], [9.622, 7.086, 5.629], [4.414, 2.258, 5.121], [2.833, 3.408, 10.288], [8.964, 10.435, 11.304], [1.221, 1.483, 8.743], [6.127, 2.892, 8.296], [3.434, 6.524, 5.907], [5.232, 4.1, 11.909], [3.928, 3.719, 7.244], [5.436, 10.142, 5.513], [4.317, 1.161, 7.462], [8.194, 6.815, 6.381], [3.628, 3.622, 5.655], [8.135, 2.38, 6.972], [1.276, 0.538, 13.303], [0.884, 2.815, 6.239], [3.536, 6.479, 7.517], [10.238, 1.229, 9.348], [1.424, 10.497, 6.318], [8.848, 4.271, 8.485], [2.868, 0.084, 5.582], [5.616, 8.594, 6.076], [10.306, 4.045, 10.733], [0.703, 9.109, 6.0], [6.266, 6.436, 11.553], [1.018, 6.116, 12.351], [4.752, 9.937, 9.785], [10.112, 3.799, 6.151], [4.183, 2.731, 9.744], [3.796, 6.068, 9.1], [1.507, 2.741, 7.756], [5.246, 5.376, 9.463], [7.951, 8.3, 12.044], [4.096, 8.831, 10.794], [3.711, 7.443, 10.003], [9.534, 9.455, 15.313], [3.854, 5.212, 17.117], [9.351, 0.878, 21.154], [7.603, 10.261, 20.867], [9.015, 5.246, 16.364], [5.851, 9.939, 22.679], [7.602, 7.538, 20.675], [7.599, 2.288, 20.668], [10.12, 3.619, 15.803], [3.234, 9.535, 13.948], [4.335, 9.223, 17.846], [4.1, 8.792, 22.256], [9.328, 5.898, 19.015], [3.566, 7.413, 16.31], [0.6, 8.794, 22.26], [0.599, 5.015, 20.87], [5.819, 6.398, 18.902], [4.1, 10.262, 20.865], [7.6, 3.539, 22.254], [6.041, 9.877, 15.299], [7.601, 5.013, 20.868], [2.255, 0.931, 18.969], [5.621, 1.424, 14.872], [2.352, 2.246, 22.624], [2.355, 7.498, 22.632], [7.94, 4.482, 13.741], [5.85, 6.127, 21.159], [1.856, 9.824, 16.08], [2.176, 1.085, 15.052], [6.515, 2.076, 16.494], [4.098, 5.014, 20.868], [5.847, 7.499, 22.627], [5.849, 2.247, 22.622], [2.423, 6.396, 19.03], [1.356, 3.872, 18.639], [4.096, 7.539, 20.672], [7.802, 7.656, 16.728], [4.098, 2.288, 20.668], [9.347, 2.245, 22.627], [0.6, 10.263, 20.867], [2.35, 0.878, 21.153], [0.597, 7.541, 20.678], [6.803, 1.619, 13.324], [5.492, 3.896, 16.861], [7.602, 8.791, 22.258], [7.717, 1.876, 18.368], [2.349, 9.94, 22.68], [0.597, 2.29, 20.67], [4.099, 3.539, 22.254], [9.352, 9.938, 22.683], [9.348, 7.496, 22.636], [0.669, 5.74, 18.316], [9.35, 6.129, 21.162], [0.6, 2.082, 18.527], [0.598, 3.541, 22.256], [5.852, 0.876, 21.152], [2.349, 6.129, 21.16], [7.611, 5.904, 17.986], [9.432, 1.054, 19.106], [9.52, 6.912, 13.992], [5.953, 0.992, 19.053], [7.852, 6.108, 14.864], [4.11, 7.225, 18.397], [4.14, 0.851, 18.306], [5.849, 4.687, 22.682], [6.981, 3.933, 18.243], [6.446, 5.588, 16.254], [1.147, 2.189, 16.281], [3.95, 0.735, 16.14], [9.35, 4.686, 22.684], [4.137, 9.201, 15.757], [2.348, 4.687, 22.684], [0.54, 8.55, 15.954], [8.246, 2.717, 13.362], [9.362, 2.207, 11.954], [0.853, 4.326, 12.245], [2.734, 5.777, 15.763], [3.701, 1.946, 13.871], [1.164, 5.08, 16.374], [2.74, 9.504, 11.384], [5.32, 3.546, 14.802], [4.144, 2.739, 17.796], [3.291, 3.768, 19.098], [0.403, 3.848, 13.839], [7.87, 10.507, 17.365], [4.17, 3.714, 13.378], [9.854, 10.334, 13.385], [9.426, 2.879, 17.514], [6.517, 7.41, 14.002], [9.094, 2.159, 14.798], [2.604, 3.66, 11.886], [0.473, 7.617, 17.394], [7.813, 9.362, 16.119]]}, "run_times": ["melt and quench of 2 cells with the learned potential PET-MAD, 64 runs (165 atoms): 2,270 to 5,485 s each on 4 vCPUs (AMD EPYC, Intel Xeon).", "r²SCAN relaxation, 128 runs (165 atoms): 124 to 843 s each on 16 vCPUs (AMD EPYC, Intel Xeon).", "HSE06 single point, 4 runs (165 atoms): 485 to 1,230 s each on 16 vCPUs (AMD EPYC, Intel Xeon)."]}